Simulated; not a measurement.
{"formula": "Cu2BeSnS4", "space_group": "I-42m", "property": "point defect", "of": {"defect": "Mg on Cu's site"}, "method": {"name": "HSE06 supercell at one k-point, with the atoms held where r²SCAN left them after a search in PBEsol, and corrected for its size", "program": "VASP 6.6.1, with our DFT code for the band gap and the permittivities, and pydefect 0.10.1 for the correction"}, "notes": ["VASP then ran HSE06 on three of the defect's structures and on the perfect cell, with the atoms held. Those are the states that were stable in r²SCAN or might become so, and the hybrid hasn't tested any other charge. The valence-band top is the perfect cell's highest level, moved by r²SCAN's step from its k-point to the true top, and the gap of 1.2 eV is HSE06's by our DFT code. These values leave out spin–orbit coupling, which hardly changes the ground state's gap.", "Only the nearest neighbours are listed, so longer bonds may be left out.", "A shallow level's depth isn't the hybrid's own, since the model takes its mass and permittivity from the study in r²SCAN.", "The remaining notes are on the crystal's structure and ground state.", "r²SCAN puts Cu's and Ag's filled d levels too high, so such a compound's gap is typically 0.6 to 1.1 eV too narrow, and can close."], "caution": "Some of these results are doubtful; see the notes after them.", "values": {"host_band_gap_eV": 1.16, "stable_charges": [1, 0], "further_charges_may_be_stable": true, "transition_levels": [{"charges": "+1/0", "above_valence_band_eV": 1.13, "below_conduction_band_eV": 0.03, "kind": "shallow donor"}]}, "structure": {"cell": {"a": 5.23, "c": 10.712}, "sites": [["Cu", "4d", 0, 0.5, 0.25], ["Be", "2a", 0, 0, 0], ["Sn", "2b", 0, 0, 0.5], ["S", "8i", 0.2243, 0.2243, 0.1255]], "relaxed_in": "r²SCAN", "starting_structure": "a calculated one, made by putting other elements into a structure from the Materials Project or the Crystallography Open Database and relaxing it with the learned potential PET-OMat"}, "ground_state": {"method": "r²SCAN", "program": "our DFT code", "energy_above_hull_meV_per_atom": 26, "magnetic_order": "none"}, "notes_on_the_results": {"notes": ["Charges from +1 to −1 were calculated, in a supercell of 48 atoms whose images lie 9.9 Å apart. There, at one mean-value k-point, away from Γ, VASP relaxed ten defect structures with PBEsol, and then, with r²SCAN, the best at each charge that the defect held. A relaxation stops, often at its first step in the second functional, once it is predicted to gain under 4 meV more in the first or 8 meV in the second, and that gain is counted. One that runs out of steps may have up to 50 meV left. The size correction (after Kumagai and Oba) uses a static permittivity of 9.6 to 10.8 by axis, from our DFT code's perturbation theory with r²SCAN. That functional gives this crystal a direct gap of only 0.34 eV, so the permittivity is a rough one, from a coarse k-mesh that avoids the points of high symmetry.", "As the Fermi level rises through the gap, the defect's charge goes from +1 to 0. (+1/0) is shallow: no deeper state of its electron was found, and a hydrogen-like model with a calculated band mass of 0.21 free-electron masses binds it by roughly 0.026 eV. No negative state was found to be stable in the gap (though the crossing (+1/−1) lies only 0.23 eV inside the conduction band).", "Counting from the valence-band top, the study from r²SCAN's energies, in the same gap, has (+1/0) shallow, about 0.026 eV from the conduction-band bottom by a hydrogen-like model.", "At a charge of +1, it has 4 S at 2.41 Å, where Cu had 4 S at 2.29 Å.", "In HSE06 some of the charge is in a band at a charge of 0, so that state is left out.", "At a charge of −1 the extra electrons spread widely from each of the search's usual starting structures that settled in PBEsol, whose conduction band lies too low. So four distorted starting structures were relaxed again at a k-point where that band lies 0.23 eV higher. None gave a settled structure with those electrons localised in the gap. A DX centre isn't ruled out.", "These further numbers aren't settled. A state at a charge of 0 isn't counted, since some of the charge is in a band. If it is counted, then by HSE06's own states, at +1, 0 and −1, (+1/0) lies 0.18 eV inside the conduction band. The energy of so spread an electron depends on the cell. At its one k-point, the perfect crystal's lowest empty level lies 0.55 eV above the conduction-band bottom, and the electron gains up to 0.15 eV by exchange with itself."], "on_the_method": {"known_error": "Twenty donors' levels were 0.13 eV from measured ones on average, but the eight deeper than 0.1 eV were 0.3 off and the worst 1.2."}}, "run_times": {"this_property": ["Our DFT code, HSE06 single point with band energies (8 atoms, 5×5×5 k-mesh, bands at 1 k-point): 39 s on 16 vCPUs (AMD EPYC).", "Our DFT code, r²SCAN single point with band energies (8 atoms, 147 k-points, bands at 4 k-points): 9 s on 4 vCPUs (AMD EPYC).", "Our DFT code, r²SCAN DFPT permittivity and Born charges with their ground state (8 atoms, 75 k-points): 4.8 min on 4 vCPUs (AMD EPYC).", "Our DFT code, r²SCAN DFPT Γ-point phonons with their ground state (8 atoms, 75 k-points): 15 min on 4 vCPUs (AMD EPYC).", "pydefect, finite-size charge corrections, 13 runs: 2 to 3 s each on 4 vCPUs (AMD EPYC), summing to 27 s.", "Its runs, timed or not, include those on the perfect crystal, and the semilocal search for the defect's structures."]}}